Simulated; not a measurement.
{"formula": "C7H11KO9S", "space_group": "P-1", "property": "Bader charges", "method": {"name": "r²SCAN+rVV10, with Bader's analysis of the density", "program": "our DFT code", "known_error": "In our tests on over 100 crystals, our DFT code's and VASP's mean charges of an element differed by 0.01 e in the median, and by about 0.3 e at most, in perchlorates, where our DFT code's match a calculation with all the electrons."}, "notes": ["Sites are numbered by element in the order of the structure's list, and are given only where an element's atoms differ by 0.05 e or more.", "A Bader charge is not an oxidation state: in a salt it's usually smaller, and in an alloy it also counts how the atoms share the space.", "Our own script averages the atoms' charges, and gives any maximum of the density on a bond between two like atoms of a non-metal or metalloid to those atoms.", "The remaining notes are on the crystal's structure and ground state.", "The gap in r²SCAN+rVV10 is typically 20 to 30% too narrow, by our tests."], "caution": "The crystal's structure or ground state is in some doubt; see the notes after the results.", "structure": {"cell": {"a": 7.051, "b": 7.157, "c": 11.716, "alpha": 85.54, "beta": 81.96, "gamma": 72.29}, "sites": [["K", "2i", 0.2234, 0.0622, 0.0978], ["H", "2i", 0.1514, 0.8019, 0.6536], ["H", "2i", 0.2154, 0.2413, 0.616], ["H", "2i", 0.1837, 0.7357, 0.9451], ["H", "2i", 0.2203, 0.6167, 0.8346], ["H", "2i", 0.3982, 0.5731, 0.2294], ["H", "2i", 0.3651, 0.1074, 0.7789], ["H", "2i", 0.4204, 0.0985, 0.3465], ["H", "2i", 0.3669, 0.8889, 0.8049], ["H", "2i", 0.3797, 0.3188, 0.9163], ["H", "2i", 0.5083, 0.6296, 0.4122], ["H", "2i", 0.4406, 0.3552, 0.0306], ["C", "2i", 0.0035, 0.7608, 0.4923], ["C", "2i", 0.0571, 0.2693, 0.6113], ["C", "2i", 0.0838, 0.6652, 0.2946], ["C", "2i", 0.1433, 0.1713, 0.4068], ["C", "2i", 0.2098, 0.7258, 0.5005], ["C", "2i", 0.2886, 0.6278, 0.3029], ["C", "2i", 0.3507, 0.6589, 0.4044], ["O", "2i", 0.0105, 0.8064, 0.0871], ["O", "2i", 0.0901, 0.1399, 0.3154], ["O", "2i", 0.143, 0.453, 0.1152], ["O", "2i", 0.2025, 0.3743, 0.8072], ["O", "2i", 0.2322, 0.7363, 0.8632], ["O", "2i", 0.2744, 0.7535, 0.5975], ["O", "2i", 0.3307, 0.1462, 0.4202], ["O", "2i", 0.4522, 0.9729, 0.7754], ["O", "2i", 0.488, 0.2735, 0.9644], ["S", "2i", 0.0064, 0.6336, 0.1627]], "relaxed_in": "r²SCAN+rVV10", "starting_structure": "a measured one from the Crystallography Open Database"}, "values": {"mean_charges_e": {"K": 0.89, "H": 0.48, "C": 0.3, "O": -1.3, "S": 3.37}, "charges_of_unlike_sites_e": {"H1": 0.64, "H2": 0.1, "H3": 0.62, "H4": 0.63, "H5": 0.09, "H6": 0.61, "H7": 0.66, "H8": 0.65, "H9": 0.61, "H10": 0.09, "H11": 0.61, "C1": 0.0, "C2": 0.01, "C3": -0.19, "C4": 1.65, "C5": 0.62, "C6": -0.01, "C7": 0.02, "O1": -1.42, "O2": -1.25, "O3": -1.42, "O4": -1.42, "O5": -1.24, "O6": -1.2, "O7": -1.23, "O8": -1.25, "O9": -1.23}, "mean_basin_volumes_Å3": {"K": 18.8, "H": 3.0, "C": 9.5, "O": 17.2, "S": 5.1}}, "ground_state": {"method": "r²SCAN+rVV10", "program": "our DFT code", "energy_above_hull_meV_per_atom": 108, "magnetic_order": "none"}, "notes_on_the_results": {"notes": ["The remaining notes are on the crystal's structure and ground state.", "Its volume ends 8% smaller than in the measured structure from which it began."]}, "run_times": {"this_property": ["Our DFT code, r²SCAN+rVV10 single point with Bader charges (58 atoms, 90 k-points): 54 s on 16 vCPUs (AMD EPYC)."]}}